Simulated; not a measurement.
{"formula": "TiF4", "space_group": "P-1", "property": "band gap under pressure", "method": {"name": "r²SCAN+rVV10, from cells of slightly less and more volume with the shape and atoms relaxed, at 0 K", "program": "dft", "known_error": "In our tests of r²SCAN on nine mostly stiff crystals without moments, the gap's dE/d ln V was on average 1.0 eV from the measured one and its dE/dP 7 meV per GPa, though a soft crystal's error per GPa can be many times that."}, "notes": ["Its molecules, chains or layers are only weakly bound to one another, so the modulus, and any slope per GPa, is rough.", "The remaining notes are on the crystal's structure and ground state.", "The gap of a halide in r²SCAN+rVV10 is typically 25 to 35% too narrow, by our tests."], "caution": "Some of these results are doubtful; see the notes after them.", "values": {"gap_slope_with_pressure_meV_per_GPa": -23.9, "gap_slope_with_log_volume_eV": 0.43, "least_direct_gap_slope_with_log_volume_eV": 0.56, "hydrostatic_bulk_modulus_GPa": 17.9}, "structure": {"cell": {"a": 4.853, "b": 5.368, "c": 5.739, "alpha": 105.66, "beta": 90.09, "gamma": 115.89}, "sites": [["Ti", "2i", 0.2471, 0.493, 0.3168], ["F", "2i", 0.171, 0.7188, 0.6539], ["F", "2i", 0.218, 0.7438, 0.192], ["F", "2i", 0.2835, 0.2518, 0.0626], ["F", "2i", 0.3303, 0.2854, 0.5469]], "relaxed_in": "r²SCAN+rVV10", "starting_structure": "a calculated one from the Alexandria database"}, "ground_state": {"method": "r²SCAN+rVV10", "program": "dft", "energy_above_hull_meV_per_atom": 31, "band_gap_eV": 5.7, "magnetic_order": "none"}, "notes_on_the_results": {"notes": ["With 2% less and more volume (steps of 0.02 in ln V), and the shape and atoms relaxed, the pressure changes by +0.39 and −0.32 GPa, which is a bulk modulus of 17.9 GPa. Each 1% of volume changes a by 0.13%, b by 0.35% and c by 0.39%, and the angles too.", "The r²SCAN+rVV10 gap changes by −9 meV when squeezed and by +8 meV when stretched, so dE/d ln V is 0.43 eV and dE/dP is −23.9 meV per GPa.", "The least direct gap changes by −14 meV when squeezed and by +9 meV when stretched, so its dE/d ln V is 0.56 eV and its dE/dP is −31.1 meV per GPa.", "A slope of under 1 eV in the volume is within the method's error, so even its sign is unsure.", "The remaining notes are on the crystal's structure and ground state.", "The crystal lies 31 meV per atom above another structure of this formula, one from our own calculations in space group P-42_1m.", "Another structure of this formula, one from the Materials Project in space group Pnma, lies 22 meV per atom below the crystal."]}, "run_times": {"this_property": ["r²SCAN+rVV10 relaxation in a fixed cell, 11 runs (10 atoms, 336 k-points): from 9 s (1 step) to 28 s (5 steps) on 16 vCPUs, summing to 3.0 min.", "r²SCAN+rVV10 single point with band energies, 3 runs (10 atoms, 80 k-points, bands at 129 k-points): 6 to 9 s each on 16 vCPUs, summing to 21 s.", "Together these used 53 vCPU-minutes."]}}